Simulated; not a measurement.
{"formula": "CuAl2Si2O7F2", "space_group": "Pnma", "property": "band gap and magnetic moments under pressure", "method": {"name": "r²SCAN, from cells of slightly less and more volume with the shape and atoms relaxed, at 0 K", "program": "dft", "known_error": "In our tests of r²SCAN on nine mostly stiff crystals without moments, the gap's dE/d ln V was on average 1.0 eV from the measured one and its dE/dP 7 meV per GPa, though a soft crystal's error per GPa can be many times that, and those tests say nothing of a magnet's slopes."}, "notes": ["The remaining notes are on the crystal's structure and ground state.", "r²SCAN can choose the wrong magnetic order, or give one to a crystal that really has none."], "caution": "Some of these results are doubtful; see the notes after them.", "values": {"gap_slope_with_pressure_meV_per_GPa": 6.8, "gap_slope_with_log_volume_eV": -0.93, "least_direct_gap_slope_with_log_volume_eV": -0.98, "log_moment_slope_with_log_volume": 0.0, "hydrostatic_bulk_modulus_GPa": 137}, "structure": {"cell": {"a": 8.866, "b": 14.056, "c": 4.757}, "sites": [["Cu", "4c", 0.1449, 0.25, 0.1381], ["Al", "8d", 0.1312, 0.0498, 0.0957], ["Si", "8d", 0.0616, 0.6464, 0.4044], ["O", "4c", 0.4753, 0.25, 0.7564], ["O", "8d", 0.0134, 0.5582, 0.2001], ["O", "8d", 0.0343, 0.1438, 0.3043], ["O", "8d", 0.2425, 0.6464, 0.4666], ["F", "8d", 0.2463, 0.5316, 0.8952]], "relaxed_in": "r²SCAN", "starting_structure": "a calculated one from the Materials Project"}, "ground_state": {"method": "r²SCAN", "program": "dft", "energy_above_hull_meV_per_atom": 7, "band_gap_eV": 2.14, "magnetic_order": "antiferromagnetic"}, "notes_on_the_results": {"notes": ["With 2% less and more volume (steps of 0.02 in ln V), and the shape and atoms relaxed, in the same magnetic order, the pressure changes by +2.82 and −2.64 GPa, which is a bulk modulus of 137 GPa. Each 1% of volume changes a by 0.28%, b by 0.24% and c by 0.48%.", "The r²SCAN gap changes by +17 meV when squeezed and by −20 meV when stretched, so dE/d ln V is −0.93 eV and dE/dP is 6.8 meV per GPa.", "The least direct gap changes by +18 meV when squeezed and by −21 meV when stretched, so its dE/d ln V is −0.98 eV and its dE/dP is 7.2 meV per GPa.", "The integral of the spin density's size, which is 0.08 μB per atom, changes by +0.01% when squeezed and by +0.01% when stretched, so d ln m/d ln V is 0.00.", "A slope of under 1 eV in the volume is within the method's error, so even its sign is unsure.", "The remaining notes are on the crystal's structure and ground state.", "Without a U, the gap in r²SCAN of a compound with moments on an open d shell can be several times too narrow."]}, "run_times": {"this_property": ["r²SCAN relaxation in a fixed cell, 6 runs (56 atoms, 72 k-points, spin-polarised): from 2.8 min (4 steps) to 5.2 min (5 steps) on 16 vCPUs (AMD EPYC), summing to 21 min.", "r²SCAN single point with band energies, 3 runs (56 atoms, 72 k-points, bands at 30 k-points, spin-polarised): 86 s to 2.1 min each on 16 vCPUs (AMD EPYC), summing to 5.5 min.", "Together these used 7.0 vCPU-hours."]}}